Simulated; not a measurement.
{"formula": "Hf5Al3", "space_group": "P6_3/mcm", "property": "relaxed structure and formation energy", "method": {"name": "r²SCAN", "program": "dft", "known_error": "On alloys and other crystals with few anions or none in our tests, it missed measured formation enthalpies by 0.05 eV per atom and volumes by 1.5% on average. Its competing phases and elements may have used one too. Put on one zero, their energies agreed within 0.13 meV per atom in nine of ten, but about one magnetic run in fifty ended in another state."}, "notes": ["A learned potential took the relaxation's first steps, and DFT finished it. No distortion of lower symmetry was looked for, except any that an order of spins or orbitals brings, so the crystal may be unstable against one.", "The values with spin–orbit coupling rest on a further run, with no atom moved and the spins started along c. All the others leave it out.", "The hull is built from a list of measured and predicted phases of these elements, in the same method. Most of those were relaxed by a learned potential and then loosely by DFT, which in a few left the potential's cell as it was.", "In our tests the cohesive energies of 22 transition metals missed by 0.4 eV per atom on average, and a compound carries its elements' errors in proportion.", "The states at the Fermi level are averaged over about 0.1 eV.", "A label such as Hf1 counts that element's sites, in the structure's order.", "The formation energy is relative to hcp Hf and fcc Al."], "caution": "Some of these results are doubtful; see the notes after them.", "values": {"formation_energy_eV_per_atom": -0.341, "energy_above_hull_meV_per_atom": 49, "cohesive_energy_eV_per_atom": 5.66, "band_gap_eV": 0.0, "states_at_fermi_level_per_eV_per_atom": 0.8, "unenhanced_sommerfeld_coefficient_mJ_per_K2_per_mol_of_atoms": 1.88, "density_g_per_cm3": 10.04, "volume_Å3_per_atom": 20.12, "magnetic_order": "ferromagnetic", "kind_of_order_is_decided_in_this_method": false, "net_moment_μB_per_formula_unit": 0.52, "formation_energy_with_spin_orbit_eV_per_atom": -0.344, "band_gap_with_spin_orbit_eV": 0.0, "states_at_fermi_level_with_spin_orbit_per_eV_per_atom": 0.81, "dimensions_of_bonding": 3, "is_polar": false, "nearest_neighbours_Å": {"Hf–Al": 2.8, "Hf–Hf": 2.84}, "neighbours": {"Hf1": "8 Hf (2 at 2.84 and 6 at 3.45 Å) and 6 Al at 2.86 Å", "Hf2": "5 Al (2 at 2.80, 1 at 2.95 and 2 at 3.11 Å) and 10 Hf (2 at 3.35, 4 at 3.44 and 4 at 3.45 Å)", "Al": "9 Hf at 2.80 to 3.11 Å and 2 Al at 3.30 Å"}, "lowest_mixture_of_other_formulas": [{"formula": "Hf4Al3", "space_group": "P6/mmm", "share_of_atoms": 0.875, "formation_energy_eV_per_atom": -0.446, "structure_is_from": "the Materials Project"}, {"formula": "Hf", "share_of_atoms": 0.125}], "energy_above_that_mixture_meV_per_atom": 49}, "structure": {"cell": {"a": 8.088, "c": 5.683}, "sites": [["Hf", "4d", "1/3", "2/3", 0], ["Hf", "6g", 0.239, 0, 0.25], ["Al", "6g", 0.6037, 0, 0.25]], "relaxed_in": "r²SCAN", "before_relaxation": {"source": "a calculated one from the Materials Project", "space_group": "P6_3/mcm", "cell": {"a": 8.076, "c": 5.676}, "sites": [["Hf", "4d", "1/3", "2/3", 0], ["Hf", "6g", 0.2384, 0, 0.25], ["Al", "6g", 0.6032, 0, 0.25]]}}, "notes_on_the_results": {"notes": ["Learned potentials relaxed some other structures of this formula and put them higher, and DFT didn't calculate them, so one may still be lower. The nearest is in space group I4/mcm, and is estimated to lie about 10 meV per atom higher.", "The relaxed crystal is itself among the listed phases, one from the Materials Project, and the Materials Project or the COD lists a sample in its space group.", "The magnetic order is undecided, since the lowest states are too close to rank with confidence. DFT often gives a metal weak moments that the real one lacks, so this one's may not be real."]}, "run_times": {"relaxation_and_ground_state": ["r²SCAN single point, 5 runs (16 atoms): from 12 s (175 k-points, light settings) to 45 s (36 k-points, spin-polarised) on 4 vCPUs (AMD EPYC), summing to 2.4 min.", "r²SCAN single point, 6 runs (16 atoms, spin-polarised): from 25 s to 72 s (both of those: 175 k-points, light settings) on 16 vCPUs (AMD EPYC), summing to 3.9 min.", "r²SCAN relaxation, 2 runs (16 atoms): 12 s (175 k-points, 5 steps) and 33 s (324 k-points, spin-polarised, 4 steps) on 16 vCPUs (AMD EPYC).", "r²SCAN single point with band energies (16 atoms, 324 k-points, bands at 78 k-points, spin-polarised): 33 s on 16 vCPUs (AMD EPYC).", "r²SCAN single point with density of states (16 atoms, 80 k-points, 640-point k-mesh for the density of states, spin-polarised): 22 s on 16 vCPUs (AMD EPYC).", "r²SCAN+SOC single point with density of states (16 atoms, 80 k-points, 640-point k-mesh for the density of states): 6.0 min on 16 vCPUs (AMD EPYC).", "Together these used 3.2 vCPU-hours."]}}